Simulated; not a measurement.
{"formula": "Ac2HfN2Se2", "space_group": "I4/mmm", "property": "spin–orbit splittings at the band edges", "method": {"name": "r²SCAN with spin–orbit coupling", "program": "dft", "known_error": "In our tests on 11 semiconductors with no atom heavier than tellurium, r²SCAN's split-off energies were typically 5% under the measured ones (in Carrier and Wei, arXiv:cond-mat/0403409), while its gaps are usually too narrow, and its spin splittings have had only one test against measurement (Sakano et al., arXiv:1205.3005)."}, "notes": ["The bands, and so the gap, were made self-consistent with spin–orbit coupling, with no atom moved.", "The crystal has an inversion, which with time reversal keeps every level twofold, so no band's spins are split.", "Coordinates of k are in the reciprocal axes of the conventional cell.", "The remaining notes are on the crystal's structure and ground state.", "The gap in r²SCAN is typically 20 to 30% too narrow, by our tests.", "With spin–orbit coupling a gap in r²SCAN is usually too narrow, so it needn't be nearer the real one than the gap without."], "values": {"r²SCAN_gap_without_the_coupling_eV": 1.49, "r²SCAN_gap_with_the_coupling_eV": 1.29, "valence_top_at": "Γ", "conduction_bottom_at": "zone-boundary point k = (0, 0, 1)", "valence_spin_splitting_meV": 0, "valence_spin_splitting_coefficient_α_eV_Å": 0, "conduction_spin_splitting_meV": 0, "conduction_spin_splitting_coefficient_α_eV_Å": 0}, "structure": {"cell": {"a": 4.355, "c": 15.842}, "sites": [["Ac", "4e", 0, 0, 0.3854], ["Hf", "2a", 0, 0, 0], ["N", "4c", 0, 0.5, 0], ["Se", "4e", 0, 0, 0.1749]], "relaxed_in": "r²SCAN", "starting_structure": "a calculated one from the Alexandria database"}, "ground_state": {"method": "r²SCAN", "program": "dft", "energy_above_hull_meV_per_atom": 3, "magnetic_order": "none"}, "notes_on_the_results": {"notes": ["Without the coupling, the valence edge at Γ has three levels within 289 meV. With it, the second pair of levels there lies 187 meV lower than the first, and the third 513 meV lower. The closest fit to one threefold level has a split-off energy of 337 meV. That doesn't count as a value, since the fit misses one of the levels by 31 meV.", "Without the coupling, the conduction edge isn't a threefold level that lies clear of the other bands, so it gets no split-off energy."]}, "run_times": {"this_property": ["r²SCAN+SOC single point with band energies (7 atoms, 64 k-points, with a search for the band edges over many further k-points): 45 s on 16 vCPUs (Intel Xeon)."]}}